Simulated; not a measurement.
{"formula": "Co4Ta2O9", "space_group": "P-3c1", "property": "infrared spectrum", "method": {"name": "r²SCAN+U (U = 2.3 eV on Co), from the harmonic vibrations at Γ and the Born charges, with those charges from Berry phases, and with the electronic permittivity in HSE06", "program": "dft", "known_error": "In our tests of r²SCAN on 200 measured infrared and Raman lines of 41 crystals, half of the frequencies were within 1.6% and nine in ten within 7%, soft ones worst, but no intensity was compared with a measurement; none of those tests was on a magnet."}, "notes": ["In our tests HSE06's electronic permittivity was 5% below the measured one in MnO, and 7 to 25% below PBEsol+U's in four oxides.", "By symmetry, the optical modes are 7A1g + 15Eg, seen in Raman spectra alone; 7A2u + 14Eu, seen in infrared spectra alone; and 7A1u + 8A2g, seen in neither.", "Only a few kinds of bond are examined in naming a mode's motion, so it may also stretch others.", "The lines are at their harmonic, transverse frequencies. Stability away from Γ wasn't calculated. Intensities are areas, averaged over directions and for a mole of the formula as it's written. A relative one has the largest as 100, and is null where symmetry forbids the line. Brackets give the direction of the field that is absorbed. Only the main shares of the kinetic energy are given.", "The values leave out spin–orbit coupling.", "The remaining notes are on the crystal's structure and ground state.", "In our tests on oxides, the gap in r²SCAN with a U missed measured ones by 0.5 eV on average, and was about as often too wide as too narrow.", "r²SCAN+U can choose the wrong magnetic order, or give one to a crystal that really has none."], "caution": "The crystal's structure or ground state is in some doubt; see the notes after the results.", "values": {"infrared_active_lines": 21, "strongest_line_cm-1": 586, "its_intensity_km_per_mol": 2670, "total_intensity_km_per_mol": 13216, "highest_polar_longitudinal_frequency_cm-1": 783, "lines": [{"frequency_cm-1": 55, "symmetry": "Eu (⊥ c)", "relative_intensity": 0, "raman_active": false, "kinetic_energy": "Ta 57%, Co 28%, O 15%"}, {"frequency_cm-1": 66, "symmetry": "Eg", "relative_intensity": null, "raman_active": true, "kinetic_energy": "Ta 53%, Co 29%, O 19%"}, {"frequency_cm-1": 103, "symmetry": "Eg", "relative_intensity": null, "raman_active": true, "kinetic_energy": "Ta 86%"}, {"frequency_cm-1": 115, "symmetry": "A2g", "relative_intensity": null, "raman_active": false, "kinetic_energy": "Ta 69%, Co 16%"}, {"frequency_cm-1": 127, "symmetry": "A1g", "relative_intensity": null, "raman_active": true, "kinetic_energy": "Co 89%"}, {"frequency_cm-1": 131, "symmetry": "A2g", "relative_intensity": null, "raman_active": false, "kinetic_energy": "Co 82%, Ta 18%"}, {"frequency_cm-1": 132, "symmetry": "A2u (∥ c)", "relative_intensity": 2, "raman_active": false, "kinetic_energy": "Co 70%, Ta 28%"}, {"frequency_cm-1": 139, "symmetry": "A1u", "relative_intensity": null, "raman_active": false, "kinetic_energy": "Co 88%"}, {"frequency_cm-1": 151, "symmetry": "Eu (⊥ c)", "relative_intensity": 1, "raman_active": false, "kinetic_energy": "Co 71%, O 23%"}, {"frequency_cm-1": 161, "symmetry": "A1u", "relative_intensity": null, "raman_active": false, "kinetic_energy": "Ta 46%, Co 38%, O 16%"}, {"frequency_cm-1": 170, "symmetry": "A2g", "relative_intensity": null, "raman_active": false, "kinetic_energy": "Co 95%"}, {"frequency_cm-1": 178, "symmetry": "A1g", "relative_intensity": null, "raman_active": true, "kinetic_energy": "Co 81%, Ta 17%"}, {"frequency_cm-1": 178, "symmetry": "Eu (⊥ c)", "relative_intensity": 2, "raman_active": false, "kinetic_energy": "Co 52%, Ta 26%, O 22%"}, {"frequency_cm-1": 187, "symmetry": "Eg", "relative_intensity": null, "raman_active": true, "kinetic_energy": "Co 62%, O 28%"}, {"frequency_cm-1": 197, "symmetry": "Eg", "relative_intensity": null, "raman_active": true, "kinetic_energy": "O 57%, Co 40%"}, {"frequency_cm-1": 205, "symmetry": "Eg", "relative_intensity": null, "raman_active": true, "kinetic_energy": "Co 58%, O 31%"}, {"frequency_cm-1": 218, "symmetry": "Eu (⊥ c)", "relative_intensity": 0, "raman_active": false, "kinetic_energy": "Co 64%, Ta 27%"}, {"frequency_cm-1": 222, "symmetry": "A2u (∥ c)", "relative_intensity": 5, "raman_active": false, "kinetic_energy": "Co 87%"}, {"frequency_cm-1": 236, "symmetry": "Eg", "relative_intensity": null, "raman_active": true, "kinetic_energy": "Co 73%"}, {"frequency_cm-1": 237, "symmetry": "A1g", "relative_intensity": null, "raman_active": true, "kinetic_energy": "Ta 65%, Co 26%"}, {"frequency_cm-1": 237, "symmetry": "Eu (⊥ c)", "relative_intensity": 0, "raman_active": false, "kinetic_energy": "Co 66%, O 24%"}, {"frequency_cm-1": 251, "symmetry": "Eg", "relative_intensity": null, "raman_active": true, "kinetic_energy": "Co 56%, O 44%"}, {"frequency_cm-1": 256, "symmetry": "Eu (⊥ c)", "relative_intensity": 45, "raman_active": false, "kinetic_energy": "O 80%, Co 18%"}, {"frequency_cm-1": 258, "symmetry": "Eu (⊥ c)", "relative_intensity": 6, "raman_active": false, "kinetic_energy": "O 52%, Co 41%"}, {"frequency_cm-1": 259, "symmetry": "A1u", "relative_intensity": null, "raman_active": false, "kinetic_energy": "Co 54%, Ta 43%"}, {"frequency_cm-1": 259, "symmetry": "A2u (∥ c)", "relative_intensity": 76, "raman_active": false, "kinetic_energy": "O 83%"}, {"frequency_cm-1": 262, "symmetry": "Eg", "relative_intensity": null, "raman_active": true, "kinetic_energy": "O 57%, Co 40%"}, {"frequency_cm-1": 313, "symmetry": "Eg", "relative_intensity": null, "raman_active": true, "kinetic_energy": "O 86%", "motion": "stretches Co–O"}, {"frequency_cm-1": 344, "symmetry": "A2g", "relative_intensity": null, "raman_active": false, "kinetic_energy": "O 95%", "motion": "stretches Co–O"}, {"frequency_cm-1": 347, "symmetry": "Eg", "relative_intensity": null, "raman_active": true, "kinetic_energy": "O 84%", "motion": "stretches Co–O"}, {"frequency_cm-1": 350, "symmetry": "Eu (⊥ c)", "relative_intensity": 42, "raman_active": false, "kinetic_energy": "O 91%"}, {"frequency_cm-1": 352, "symmetry": "A1g", "relative_intensity": null, "raman_active": true, "kinetic_energy": "O 95%"}, {"frequency_cm-1": 367, "symmetry": "A1u", "relative_intensity": null, "raman_active": false, "kinetic_energy": "O 84%"}, {"frequency_cm-1": 371, "symmetry": "Eg", "relative_intensity": null, "raman_active": true, "kinetic_energy": "O 88%", "motion": "stretches Co–O"}, {"frequency_cm-1": 372, "symmetry": "Eu (⊥ c)", "relative_intensity": 24, "raman_active": false, "kinetic_energy": "O 91%", "motion": "stretches Co–O"}, {"frequency_cm-1": 380, "symmetry": "Eu (⊥ c)", "relative_intensity": 47, "raman_active": false, "kinetic_energy": "O 90%", "motion": "stretches Co–O"}, {"frequency_cm-1": 380, "symmetry": "A2u (∥ c)", "relative_intensity": 0, "raman_active": false, "kinetic_energy": "O 96%"}, {"frequency_cm-1": 384, "symmetry": "A2g", "relative_intensity": null, "raman_active": false, "kinetic_energy": "O 100%"}, {"frequency_cm-1": 419, "symmetry": "A1g", "relative_intensity": null, "raman_active": true, "kinetic_energy": "O 98%", "motion": "stretches Co–O"}, {"frequency_cm-1": 437, "symmetry": "A2u (∥ c)", "relative_intensity": 13, "raman_active": false, "kinetic_energy": "O 99%", "motion": "stretches Co–O"}, {"frequency_cm-1": 441, "symmetry": "Eu (⊥ c)", "relative_intensity": 43, "raman_active": false, "kinetic_energy": "O 98%", "motion": "stretches Ta–O"}, {"frequency_cm-1": 442, "symmetry": "Eg", "relative_intensity": null, "raman_active": true, "kinetic_energy": "O 99%", "motion": "stretches Ta–O"}, {"frequency_cm-1": 448, "symmetry": "A1u", "relative_intensity": null, "raman_active": false, "kinetic_energy": "O 97%", "motion": "stretches Co–O"}, {"frequency_cm-1": 449, "symmetry": "A2g", "relative_intensity": null, "raman_active": false, "kinetic_energy": "O 97%", "motion": "stretches Co–O"}, {"frequency_cm-1": 560, "symmetry": "A2u (∥ c)", "relative_intensity": 41, "raman_active": false, "kinetic_energy": "O 93%", "motion": "stretches Co–O and Ta–O"}, {"frequency_cm-1": 564, "symmetry": "Eu (⊥ c)", "relative_intensity": 0, "raman_active": false, "kinetic_energy": "O 97%", "motion": "stretches Co–O"}, {"frequency_cm-1": 564, "symmetry": "Eg", "relative_intensity": null, "raman_active": true, "kinetic_energy": "O 97%", "motion": "stretches Co–O"}, {"frequency_cm-1": 584, "symmetry": "Eu (⊥ c)", "relative_intensity": 34, "raman_active": false, "kinetic_energy": "O 94%", "motion": "stretches Ta–O and Co–O"}, {"frequency_cm-1": 586, "symmetry": "Eu (⊥ c)", "relative_intensity": 100, "raman_active": false, "kinetic_energy": "O 93%", "motion": "stretches Ta–O and Co–O"}, {"frequency_cm-1": 620, "symmetry": "A1u", "relative_intensity": null, "raman_active": false, "kinetic_energy": "O 97%", "motion": "stretches Ta–O"}, {"frequency_cm-1": 620, "symmetry": "A1g", "relative_intensity": null, "raman_active": true, "kinetic_energy": "O 98%", "motion": "stretches Ta–O"}, {"frequency_cm-1": 628, "symmetry": "Eg", "relative_intensity": null, "raman_active": true, "kinetic_energy": "O 95%", "motion": "stretches Ta–O and Co–O"}, {"frequency_cm-1": 629, "symmetry": "Eg", "relative_intensity": null, "raman_active": true, "kinetic_energy": "O 95%", "motion": "stretches Ta–O and Co–O"}, {"frequency_cm-1": 654, "symmetry": "A2g", "relative_intensity": null, "raman_active": false, "kinetic_energy": "O 91%", "motion": "stretches Ta–O and Co–O"}, {"frequency_cm-1": 746, "symmetry": "A2u (∥ c)", "relative_intensity": 11, "raman_active": false, "kinetic_energy": "O 99%", "motion": "stretches Ta–O and Co–O"}, {"frequency_cm-1": 784, "symmetry": "A1u", "relative_intensity": null, "raman_active": false, "kinetic_energy": "O 96%", "motion": "stretches Ta–O and Co–O"}, {"frequency_cm-1": 794, "symmetry": "A2g", "relative_intensity": null, "raman_active": false, "kinetic_energy": "O 98%", "motion": "stretches Ta–O and Co–O"}, {"frequency_cm-1": 798, "symmetry": "A1g", "relative_intensity": null, "raman_active": true, "kinetic_energy": "O 98%", "motion": "stretches Ta–O and Co–O"}]}, "structure": {"cell": {"a": 5.184, "c": 14.118}, "sites": [["Co", "4d", "1/3", "2/3", 0.0159], ["Co", "4d", "1/3", "2/3", 0.3069], ["Ta", "4c", 0, 0, 0.1423], ["O", "6f", 0.2862, 0, 0.25], ["O", "12g", 0.0234, 0.3419, 0.9156]], "relaxed_in": "r²SCAN+U (U = 2.3 eV on Co)", "starting_structure": "a calculated one from the Materials Project"}, "ground_state": {"method": "r²SCAN+U", "program": "dft", "energy_above_hull_meV_per_atom": 3, "magnetic_order": "antiferromagnetic", "kind_of_order_is_decided_in_this_method": false}, "notes_on_the_results": {"notes": ["The Born charges, as means over directions and each element's atoms, are 2.38 for Co, 5.97 for Ta and −2.38 for O. A line's dipole needn't follow from the mean Born charges, since their principal values run from −3.90 to −1.36 for O.", "The remaining notes are on the crystal's structure and ground state.", "The magnetic order is undecided, since the lowest states are too close to rank with confidence.", "The gap depends on the order: in r²SCAN+U and on the same k-points, another state, with a net moment of 3.0 μB per formula unit, has a gap that is 0.10 eV narrower."]}, "run_times": {"this_property": ["r²SCAN+U finite-difference Γ-point phonons with their ground state (30 atoms, 54 k-points, spin-polarised): 37 min on 16 vCPUs (Intel Xeon).", "r²SCAN+U single point with Berry-phase polarisation, 16 runs (30 atoms, 72 k-points, spin-polarised): 21 s to 2.2 min each on 16 vCPUs, summing to 21 min.", "HSE06 single point (30 atoms, 36 k-points, spin-polarised): 8.3 min on 16 vCPUs (Intel Xeon).", "HSE06 DFPT permittivity and Born charges with their ground state (30 atoms, 36 k-points, further k-points of its own for the field's response, spin-polarised): 16 min on 32 vCPUs (Intel Xeon).", "Together these used 26 vCPU-hours."]}}